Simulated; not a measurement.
{"formula": "Rb2VCl4", "space_group": "I4/mmm", "property": "refractive index and optical absorption", "method": {"name": "r²SCAN+U+rVV10 by independent particles, moved to HSE06's gap, without excitons, local fields, phonons or spin–orbit coupling", "program": "dft", "known_error": "We have no test on magnets, and in our tests on 54 other crystals with direct gaps over 1.2 eV, it missed the refractive index measured below the gap by 3% on average."}, "notes": ["In a magnet one shift for all transitions is crude, and those within an ion's own shell, which colour many such crystals, are missing.", "The onsets share the error of HSE06's gap. In our tests on 44 magnetic insulators of 3d metals, HSE06 missed the measured gap, mostly an edge of absorption, by 0.7 eV on average, and was usually too wide.", "The remaining notes are on the crystal's structure and ground state.", "In our tests on five chlorides and bromides, the gap in r²SCAN with a U was up to 1.5 eV too narrow.", "r²SCAN+U+rVV10 can choose the wrong magnetic order, or give one to a crystal that really has none."], "structure": {"cell": {"a": 4.943, "c": 16.064}, "sites": [["Rb", "4e", 0, 0, 0.3575], ["V", "2a", 0, 0, 0], ["Cl", "4c", 0, 0.5, 0], ["Cl", "4e", 0, 0, 0.1563]], "relaxed_in": "r²SCAN+U+rVV10 (U = 1 eV on V)", "starting_structure": "a calculated one from the Alexandria database"}, "values": {"refractive_index_at_long_wavelengths": 1.67, "electronic_permittivity": 2.79, "refractive_index_at_589_nm": 1.69, "birefringence_at_long_wavelengths": 0.0, "birefringence_at_589_nm": 0.001, "abbe_number": 45, "onset_of_direct_absorption_at_1_per_μm_eV": 5.46, "onset_above_band_gap_eV": 1.43, "onset_of_direct_absorption_at_10_per_μm_eV": 5.54, "direct_absorption_at_589_nm_per_μm": 0, "efficiency_of_an_ideal_solar_cell_0.5_μm_thick_by_direct_absorption_percent": 0.0}, "ground_state": {"method": "r²SCAN+U+rVV10", "program": "dft", "energy_above_hull_meV_per_atom": 9, "magnetic_order": "antiferromagnetic"}, "notes_on_the_results": {"notes": ["Every transition is moved up by 1.09 eV, which makes the least direct gap 4.05 eV, as in HSE06. The band gap in HSE06 is 4.03 eV, and without phonons nothing is absorbed between the two.", "The transition across r²SCAN+U+rVV10's least direct gap is forbidden or nearly so: its Kane energy 2|p|²/m is under 0.01 eV. The first transition at that point whose mean Kane energy is 1 eV or more lies 2.35 eV higher.", "Direct absorption that is under 1 per μm, but can still matter in a thick piece, begins at the least direct gap of 4.05 eV.", "The polarisations' onsets lie close together: their spread, from where one reaches 1 per μm to where all do, is 0.01 eV.", "Up to 11 eV, the mean ε₂, smoothed by 0.1 eV, has peaks of 1.0 at 5.7 eV, 1.1 at 6.8 eV and 3.8 at 8.8 eV."]}, "run_times": {"this_property": ["HSE06 single point with band energies (14 atoms, 3×3×3 k-mesh, bands at 6 k-points, spin-polarised): 34 s on 16 vCPUs (Intel Xeon).", "r²SCAN+U+rVV10 single point with independent-particle optics (14 atoms, 120 k-points, 60-point k-mesh for the optics, 139 bands, k·p interpolation between the k-points, spin-polarised): 48 s on 16 vCPUs (Intel Xeon).", "r²SCAN+U+rVV10 single point with independent-particle optics (14 atoms, 120 k-points, 1 k-point for the optics, 40 empty bands, spin-polarised): 34 s on 16 vCPUs (Intel Xeon).", "Together these used 31 vCPU-minutes."]}}